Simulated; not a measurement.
{"formula": "Cs2LiGaP2", "space_group": "Ibam", "property": "orbital make-up of the electronic states", "method": {"name": "r²SCAN+rVV10, with Löwdin's projections of the states", "program": "our DFT code", "known_error": "In our tests on 61 crystals, our DFT code and VASP agreed within 0.05 eV on a centre and 1 point on a share nine times in ten, but another choice of orbitals often changes a share by 10 to 60% of itself, and typically moves a centre by 0.1 eV, or by 0.3 for an early metal's d and 0.7 for a metal's p."}, "notes": ["Our DFT code projects the states on free atoms' orbitals, made orthogonal by Löwdin's method, and our own script averages over energy, so counts and shares are approximate.", "A shell's centre is the mean energy of the middle 80% of its filled states, over all its element's atoms, and its marks are the means around their 10% and 90% points. Its count includes its share of the bonds, so a formally empty shell has one too.", "Energies are from the valence-band top, and states are counted down to −17 eV. A shell may have gaps between its marks, so its centre is a mean and needn't be a level. Weight in a distant band can pull a mark far out, and the centre too.", "The shares of the highest filled and the lowest empty state are means over any states that are degenerate with them. Those within 0.3 eV can differ, since a flatter band nearby can outweigh that state.", "The empty d shell of Cs isn't projected on, so the other atoms' shares take in part of that weight.", "These states are calculated without spin–orbit coupling, which would split Cs 5p.", "The remaining notes are on the crystal's structure and ground state.", "The gap in r²SCAN+rVV10 is typically 20 to 30% too narrow, by our tests."], "caution": "Some of these results are doubtful; see the notes after them.", "structure": {"cell": {"a": 6.286, "b": 16.334, "c": 6.238}, "sites": [["Cs", "8j", 0.2289, 0.1733, 0], ["Li", "4a", 0, 0, 0.25], ["Ga", "4b", 0.5, 0, 0.25], ["P", "8j", 0.2194, 0.4222, 0]], "relaxed_in": "r²SCAN+rVV10", "starting_structure": "a calculated one, made by putting other elements into a structure from the Materials Project or the Crystallography Open Database and relaxing it with the learned potential PET-OMat"}, "values": {"filled_shells": {"Cs 5p": {"electrons_per_atom": 5.9, "centre_eV": -9.51, "lower_mark_eV": -10.3, "upper_mark_eV": -8.8}, "Ga 4s": {"electrons_per_atom": 1.0, "centre_eV": -6.57, "lower_mark_eV": -11.3, "upper_mark_eV": -4.3}, "Ga 4p": {"electrons_per_atom": 1.9, "centre_eV": null, "lower_mark_eV": null, "upper_mark_eV": -1.3}, "P 3p": {"electrons_per_atom": 4.4, "centre_eV": -1.52, "lower_mark_eV": -4.4, "upper_mark_eV": -0.3}}, "shares_within_0.3_eV_of_the_valence_band_top_percent": {"P 3p": 91, "Ga 4p": 1, "the rest": 9}, "shares_within_0.3_eV_of_the_conduction_band_bottom_percent": {"Ga 4s": 19, "P 3p": 14, "Ga 4p": 3, "the rest": 65}, "shares_of_the_highest_filled_state_percent": {"P 3p": 94, "the rest": 6}, "shares_of_the_lowest_empty_state_percent": {"Ga 4s": 11, "P 3p": 9, "the rest": 81}}, "ground_state": {"method": "r²SCAN+rVV10", "program": "our DFT code", "energy_above_hull_meV_per_atom": 0, "magnetic_order": "none"}, "notes_on_the_results": {"notes": ["Part of Ga 4p lies far down, among the s bands, which pull its lower mark down to −10.3 eV, and can pull its centre too, which comes out at −4.75 eV, so neither is given as a value.", "The highest energy at which Cs 5p holds most of the states is −8.83 eV, with no empty range between that and the next filled states.", "The rest of the states lies in shells that aren't named, such as most elements' outer s, or in no orbital, as between the atoms. At the conduction-band bottom it is so large that the named shells are a poor description. Most metals' empty p shells aren't projected on, so their neighbours' counts and shares take in part of that weight."]}, "run_times": {"this_property": ["Our DFT code, r²SCAN+rVV10 single point with density of states (12 atoms, 5×5×5 k-mesh, 10×10×10 k-mesh for the density of states): 39 s on 16 vCPUs (Intel Xeon)."]}}